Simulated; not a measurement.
{"formula": "Sr2ZrTcO6", "space_group": "P4/mmm", "property": "relaxed structure and formation energy", "method": {"name": "r²SCAN", "program": "dft", "known_error": "On oxides and halides in our tests, it missed measured formation enthalpies by 0.07 eV per atom and volumes by 1% on average. Its competing phases and elements may have used any of our builds. Put on one zero, their energies agreed within 0.13 meV per atom in nine of ten, but about one magnetic run in fifty ended in another state."}, "notes": ["A learned potential took the relaxation's first steps, and DFT finished it. No distortion of lower symmetry was looked for, except any that an order of spins or orbitals brings, so the crystal may be unstable against one.", "The hull is built from a list of measured and predicted phases of these elements, in the same method. Most of those were relaxed by a learned potential and then loosely by DFT, which in a few left the potential's cell as it was.", "In our tests the cohesive energies of 22 transition metals missed by 0.4 eV per atom on average, and a compound carries its elements' errors in proportion.", "The density takes Tc's mass number as 98.", "A label such as O1 counts that element's sites, in the structure's order.", "The formation energy is relative to fcc Sr (ferromagnetic in r²SCAN, unlike the real metal; the moments lower that metal by about 8 meV per Sr atom), ω-Zr (lower in r²SCAN than its usual form), hcp Tc and O₂ molecules.", "Our list of phases has no other structure of this formula, so none was compared.", "Technetium has no stable isotope, so this crystal is radioactive.", "Its gap is called direct or indirect in the zone of the magnetic cell, which is twice as large as the crystal's primitive cell and folds its bands.", "r²SCAN can choose the wrong magnetic order, or give one to a crystal that really has none."], "caution": "Some of these results are doubtful; see the notes after them.", "structure": {"cell": {"a": 4.055, "c": 8.129}, "sites": [["Sr", "2g", 0, 0, 0.259], ["Zr", "1c", 0.5, 0.5, 0], ["Tc", "1d", 0.5, 0.5, 0.5], ["O", "2e", 0, 0.5, 0.5], ["O", "2f", 0, 0.5, 0], ["O", "2h", 0.5, 0.5, 0.2563]], "relaxed_in": "r²SCAN", "before_relaxation": {"source": "a calculated one from the Alexandria database", "space_group": "P4/mmm", "cell": {"a": 4.113, "c": 8.189}, "sites": [["Sr", "2g", 0, 0, 0.2616], ["Zr", "1c", 0.5, 0.5, 0], ["Tc", "1d", 0.5, 0.5, 0.5], ["O", "2e", 0, 0.5, 0.5], ["O", "2f", 0, 0.5, 0], ["O", "2h", 0.5, 0.5, 0.2575]]}}, "values": {"formation_energy_eV_per_atom": -2.969, "energy_above_hull_meV_per_atom": 41, "cohesive_energy_eV_per_atom": 6.23, "band_gap_eV": 1.51, "gap_is_direct": false, "least_direct_gap_eV": 1.78, "density_g_per_cm3": 5.72, "volume_Å3_per_atom": 13.37, "magnetic_order": "antiferromagnetic", "kind_of_order_is_decided_in_this_method": true, "net_moment_μB_per_formula_unit": 0.0, "dimensions_of_bonding": 3, "is_polar": false, "nearest_neighbours_Å": {"Tc–O": 1.98, "Zr–O": 2.03, "Sr–O": 2.82}, "neighbours": {"Sr": "12 O (4 at 2.82, 4 at 2.87 and 4 at 2.92 Å) [SrO₁₂ cuboctahedron]", "Zr": "6 O (4 at 2.03 and 2 at 2.08 Å) [ZrO₆ octahedron]", "Tc": "6 O (2 at 1.98 and 4 at 2.03 Å) [TcO₆ octahedron]", "O1": "2 Tc at 2.03 Å (180° apart) and 4 Sr at 2.82 Å", "O2": "2 Zr at 2.03 Å (180° apart) and 4 Sr at 2.92 Å", "O3": "1 Tc at 1.98 Å, 1 Zr at 2.08 Å (Tc–O–Zr 180°) and 4 Sr at 2.87 Å"}, "shortest_distances_of_other_pairs_Å": {"Sr–Tc": 3.47, "Sr–Zr": 3.56, "Sr–Sr": 3.92}, "lowest_mixture_of_other_formulas": [{"formula": "SrTcO3", "space_group": "Imma", "share_of_atoms": 0.5, "formation_energy_eV_per_atom": -2.427, "structure_is_from": "the Materials Project"}, {"formula": "SrZrO3", "space_group": "Pnma", "share_of_atoms": 0.5, "formation_energy_eV_per_atom": -3.592, "structure_is_from": "the Materials Project"}], "energy_above_that_mixture_meV_per_atom": 41}, "notes_on_the_results": {"notes": ["Through its 12 O, Sr shares faces with 6 Sr, 4 Zr and 4 Tc, and corners with 12 Sr. Through its 6 O, Zr shares faces with 8 Sr, and corners with 4 Zr (Zr–O–Zr 180°) and 2 Tc. Through its 6 O, Tc shares faces with 8 Sr, and corners with 2 Zr and 4 Tc (Tc–O–Tc 180°).", "Without a U, the gap in r²SCAN of a compound with moments on an open d shell can be several times too narrow."]}, "run_times": {"relaxation_and_ground_state": ["The learned potential PET-MAD, first guess at the structure, which DFT may not use (10 atoms): 11 s on 4 vCPUs (Intel Xeon).", "r²SCAN single point, 10 runs: from 8 s (10 atoms, 192 k-points, light settings) to 34 s (20 atoms, 98 k-points, spin-polarised, light settings) on 4 vCPUs (Intel Xeon), summing to 2.9 min.", "r²SCAN single point, 3 runs (20 atoms, spin-polarised): from 8 s (150 k-points) to 16 s (96 k-points, light settings) on 16 vCPUs (Intel Xeon), summing to 34 s.", "r²SCAN relaxation, 2 runs (spin-polarised): 7 s (20 atoms, 36 k-points, 5 steps) and 8 s (10 atoms, 294 k-points, 6 steps) on 16 vCPUs (Intel Xeon).", "r²SCAN single point with band energies, 2 runs (20 atoms, 150 k-points, spin-polarised): 20 s (bands at 37 k-points) and 42 s (bands at 65 k-points) on 16 vCPUs (Intel Xeon).", "Together these used 42 vCPU-minutes."]}}